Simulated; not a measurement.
{"formula": "Zr3RuCu2", "space_group": "P4/mmm", "property": "optical response and colour of a metal", "method": {"name": "r²SCAN", "program": "dft", "known_error": "In our tests on 21 metals, its reflectance near 633 nm missed the measured one by 4 percentage points in the median, but by 19 to 28 in copper, TiN and AuAl₂, and in an earlier test by 38 in VN."}, "notes": ["The spectrum is that of independent particles, without local fields or spin–orbit coupling. The free electrons' damping isn't calculated, but taken as 0.1 eV. The transitions between bands are smeared by 0.1 eV, and their lifetimes, which would smooth peaks and dips, are left out.", "A reflectance is a flat surface's at normal incidence, and the colour is that of its mirror reflection in daylight. They and ε are means over polarisations. The film is free-standing and has that mean ε, and the sunlight is AM1.5G. The sphere is far smaller than the wavelength, and a value for a range is a mean over photon energy. The dip is the lowest clear local minimum from 390 to 750 nm, and its place is only rough.", "r²SCAN puts the filled d bands of Cu too high, so any transitions from them begin too low, in a true metal by some tenths of an eV. These are the figures of the magnetic order that is given, and can change much with that order. The plasma energy and colour can be far off if the moments are false.", "The lowest plasmon is taken as the first energy at which ε₁ rises through zero with an ε₂ under 2, or under 5 if that zero is sharp. The strongest peak of energy loss can lie far higher. Over 8 eV ε₁ often grazes zero, so the plasmon can be many eV wide, and another zero could have counted. Its energy hasn't been tested against measurement.", "The remaining notes are on the crystal's structure and ground state.", "r²SCAN can give a metal moments that are too large, or that the real one lacks, and can choose the wrong order."], "caution": "The crystal's structure or ground state is in some doubt; see the notes after the results.", "structure": {"cell": {"a": 3.27, "c": 9.728}, "sites": [["Zr", "1a", 0, 0, 0], ["Zr", "2g", 0, 0, 0.3333], ["Ru", "1d", 0.5, 0.5, 0.5], ["Cu", "2h", 0.5, 0.5, 0.1727]], "relaxed_in": "r²SCAN", "starting_structure": "a calculated one from the Alexandria database"}, "values": {"unscreened_plasma_energy_of_free_electrons_eV": 3.79, "least_unscreened_plasma_energy_over_polarisations_eV": 2.58, "polarisation_of_plasmon_and_onset": "across c", "lowest_plasmon_eV": 13.9, "interband_onset_eV": null, "reflectance_percent": {"450 nm": 44, "550 nm": 50, "633 nm": 56, "650 nm": 56}, "permittivity_at_633_nm": {"ε1": -2.7, "ε2": 20}, "dip_in_reflectance": {"wavelength_nm": 390, "reflectance_percent": 39}, "interband_ε2": {"0.5 eV": 74, "0.75 eV": 47, "1 eV": 33, "1.25 eV": 27, "1.5 eV": 27, "2 eV": 19, "3 eV": 11, "5 eV": 12}, "plasmonic_quality_−ε1/ε2_at_633_nm": 0.14, "colour_CIELAB": {"L*": 77, "a*": 2, "b*": 7, "C*": 7}, "sunlight_absorbed_by_an_opaque_piece_percent": 43, "daylight_through_a_10_nm_film_percent": 28, "width_of_hyperbolic_range_eV": 0.0, "absorption_of_a_small_sphere_in_water_um2_per_um3": {"400 to 700 nm": 17, "700 to 1350 nm": 5.3}, "mean_interband_ε2_from_800_to_2500_nm": 38}, "ground_state": {"method": "r²SCAN", "program": "dft", "energy_above_hull_meV_per_atom": 47, "magnetic_order": "ferromagnetic", "kind_of_order_is_decided_in_this_method": false}, "notes_on_the_results": {"notes": ["The free electrons' plasma energy is 3.79 eV (4.3 across c and 2.6 along c). The plasmon is given for light polarised across c, where the crystal conducts best. That polarisation's ε₁ first rises through zero at 2.13 eV, but with an ε₂ of 16 that is too damped to count as a plasmon. The lowest zero that is sharp, or has little loss, is the plasmon at 13.90 eV.", "Up to 8 eV, the mean ε₂ of the transitions between bands has a local peak of 16 at 3.9 eV. For light polarised across c, the ε₂ of the transitions between bands is already over 1 at 0.3 eV, the lowest energy that is looked at, so no onset is given. A clear window, in which it stays under 1 just above the plasmon, is looked for only where the plasmon lies under 5 eV.", "At 633 nm, depending on the polarisation, it reflects 53% across c and 61% along c, a contrast of 8 points.", "Between 0.5 and 5 eV, a small sphere of it in water absorbs with its most prominent peak at 2.96 eV, where its cross-section for each volume is 23 μm² per μm³ and ε is 1.4 + 11i for the polarisation that absorbs most. By 5 eV that cross-section has risen further, to 44. The sphere's plasmon needs ε₁ near −3.5 and a small ε₂.", "From 0.68 eV to 1.59 eV, ε₁ is negative for one polarisation and positive for another, and that is the widest of several such stretches. But to count as hyperbolic it has to be larger in size than ε₂ in both, and no such range is 0.05 eV wide. Within that stretch it comes nearest at 1.28 eV, where ε is −5.8 + 24i across c and 7.9 + 33i along c.", "The remaining notes are on the crystal's structure and ground state.", "The magnetic order is undecided, since the lowest states are too close to rank with confidence."]}, "run_times": {"this_property": ["r²SCAN single point with independent-particle optics (6 atoms, 968 k-points, 484-point k-mesh for the optics, 98 bands, k·p interpolation between the k-points, spin-polarised): 2.5 min on 4 vCPUs (Intel Xeon)."]}}